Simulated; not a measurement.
{"property": "capture of carriers at a defect's level", "host": "silicon", "formula": "Si", "space_group": "Fd-3m", "defect": "Sb on a site of Si next to an interstitial Si", "symbol": "Sb_Si–Si_i", "level": "(+2/+1)", "method": "Every value is calculated by DFT, and not measured, in our plane-wave PAW DFT code. Each is under its method's name: the screened hybrid HSE06; DD-r²SCAN, which is r²SCAN with a share of 1/ε∞ = 0.089 of unscreened exact exchange; the middle-range hybrid HISS; or plain r²SCAN, whose gap is too narrow. The cell has 216 sites, on r²SCAN's lattice, with a shifted 2×2×2 k-mesh and smooth cutoffs centred on 300 eV (HSE06, DD-r²SCAN, HISS and r²SCAN). Each charge's start came from a search of many sites, shapes and spins in r²SCAN and HSE06, on an earlier build. HSE06 relaxed those starts. To find two states that a downhill path joins, one charge's structure is then given the other charge and relaxed. Each method relaxed both states at those spins, and followed each along the line through the minima, with closed shells kept unpolarised. Lower electronic states were searched for at both minima's structures, and not at the other points. The points take a looser SCF tolerance than the default, which moved a test's energy by under 0.2 meV. Where the carrier leaves its orbital on the defect, the difference of the two curves is extended as a straight line. Levels have Kumagai and Oba's correction (Phys. Rev. B 89, 195205), and count from that method's own band edges. Cross-sections follow Alkauskas, Yan and Van de Walle (Phys. Rev. B 90, 075202), on each method's anharmonic curves. All take HSE06's electron–phonon coupling with the bands within 26 meV of the edge, uncorrected for the cell's charge, and a point charge's Sommerfeld factor at HSE06's harmonic mean mass. That analysis is by our own code. There is no spin–orbit coupling, dispersion term, vibrational entropy or narrowing of the gap by vibrations.", "lab_check": {"result": "This kind missed most of the marks that were set before it was compared with measurements. Only its levels passed. The figures are HSE06's, mostly for Si, Ge and GaN, and no gate oxide or silicon nitride was checked.", "levels": "Passed in HSE06 and DD-r²SCAN, and missed in the other two. 55 of 57 were found, and missed by 0.13 eV on average (10% of the gap), and by up to 0.67. DD-r²SCAN's missed by 0.13, HISS's by 0.18 and r²SCAN's by 0.28. Differences within a host missed by 0.14 eV, which is 90% of their mean size, though those over 0.2 eV had the right sign in 93% of pairs. The only three in oxides (Ga₂O₃ and ZnO) were all about 0.4 eV too shallow (34 to 71% of their depth). HSE06's gaps of GaN and AlN are 8% too narrow, and the other hybrids' 5 to 16% too wide. Oxides' gaps may be further off.", "relaxation_energies": "Missed. 20 were too large by 0.17 eV on average (53% of the measured mean), as an offset and not a factor, and the other hybrids' were larger still. In GaN about 0.07 eV of that comes from how the measured ones are defined. Changes within a host were good to 28%, and those over 0.1 eV had the right sign in 96% of pairs. Ten phonon energies were 37% too low, largely as they leave out the ions beyond the cell.", "light": "Missed. All 16 energies were too low, by 0.45 eV on average (17%; DD-r²SCAN's missed by 12% and HISS's by 11%) and by up to 1.3 in ZnO, though changes over 0.2 eV within a host all had the right sign. Ten widths in GaN were within 11% on average, but their order was unreliable.", "cross_sections": "Missed badly. 30 of 44 got a value. The 16 that release under three times their relaxation energy were off by a median factor of 10, and by up to 10⁵. The other 14 were off by a median factor of about 6,000, and by up to 10¹⁰ or more, nearly all too low, as were all 7 at attractive centres.", "barriers": "Missed. The cross-sections' own had a value for only 11, which missed by 0.02 eV on average, or as much as their size. Of the 16 classical barriers on the curves, 8 were under 0.1 eV, and the rest were 0.12 to 2.3 eV. So a high barrier or a small cross-section here doesn't show that the real capture is slow."}, "known_error": "A random sample, of 69 levels of 25 defects, was repeated in HSE06 in a cell about twice as large, at one k-point. In gaps over 2 eV the levels moved by 0.3% of the gap on average, the relaxation energies by 1.5% of their mean and the barriers by 5% of theirs. In narrower gaps those were 1.3%, 7% and 27%, the last mostly in a few cases. Cross-sections typically moved under twofold, but at worst by over 10⁵ (in Ge). By the later, fuller set of those repeats, about one in nine distances between the minima, and one in seven Huang–Rhys factors, moved by 10% or more. Searching 26 crossings in all coordinates changed their barriers by about 20% of their mean, and lowered 5 by over 0.1 eV. In a small cell, VASP's HSE06 repeated 172 sums of the two relaxation energies to 0.3% of their mean in the wider gaps, and to 0.5% in the narrower. In one more it ended in another electronic state, and was 55% higher. A barrier that rests on an extended curve is rough. Searching 61 defects again, with three times the random moves, found a lower state at 7 of their 183 stable charges (4%).", "definitions": "Q is the mass-weighted distance along the straight line from the higher charge's minimum (x = 0) to the lower's (x = 1). A charge's relaxation energy is its energy at the other's structure above its own minimum. Its phonon energy is from the cell's curvature along Q about that minimum, and its Huang–Rhys factor counts the phonons in its relaxation. A barrier on the curves is the least classical energy at which the two states meet, with the carrier at its band's edge. Tunnelling or a crossing off the line can make a real activation energy far lower, and a repulsive centre's field adds to it. Marcus's is (released − λ)²/4λ, for the mean relaxation energy λ, where the two are within twofold. A capture is inverted if it releases more than the final charge's relaxation energy. Light's energies are vertical ones, between the level and that band's edge. They're given where they lie in the gap and both charges keep the carrier on the defect, and don't show that it glows. A width is at half height, for a Gaussian. It takes one vibration along the line for all those in the cell, and so is narrower than they would give wherever soft and stiff ones both take part. A cross-section is for direct capture by many phonons alone, into one final structure, and is the coefficient over √(3kT/m), with the density-of-states mass. It leaves out capture through excited or hydrogen-like states, other vibrations, Auger capture and light, so a real one can be far larger. The carrier is taken to be in its band, though many oxides trap holes by themselves. A host's atom between the sites, with an empty site beside it, has sometimes just swung aside by about 1 Å, with its bonds whole. A small v is a vacancy.", "notes_with_values_in_HSE06_unless_they_name_another_method": ["Some of these results are doubtful; see the notes after them."], "band_gap_eV": {"HSE06": 1.14, "DD-r²SCAN": 1.15, "HISS": 1.42, "r²SCAN": 0.77}, "level_above_valence_band_eV": {"HSE06": 0.29, "DD-r²SCAN": 0.27, "HISS": 0.49, "r²SCAN": 0.04}, "distance_between_the_minima_u½Å": {"HSE06": 2.26, "DD-r²SCAN": 2.05, "HISS": 2.11, "r²SCAN": 2.03}, "longest_move_of_an_atom_Å": {"HSE06": 0.33, "DD-r²SCAN": 0.31, "HISS": 0.33, "r²SCAN": 0.31}, "states": [{"charge": 2, "net_spin_μB": 1, "structure_in_HSE06": "One Sb lies on a 4-fold site of Si, with 5 Si at 2.58 to 2.99 Å. One Si lies between the sites, with 6 Si at 2.41 to 2.49 Å and 1 Sb at 2.99 Å. Those two atoms are 2.99 Å apart.", "relaxation_energy_eV": {"HSE06": 0.21, "DD-r²SCAN": 0.19, "HISS": 0.22, "r²SCAN": 0.18}, "phonon_energy_meV": {"HSE06": 19, "DD-r²SCAN": 20, "HISS": 21, "r²SCAN": 19}, "Huang_Rhys_factor": {"HSE06": 11.0, "DD-r²SCAN": 9.6, "HISS": 11.0, "r²SCAN": 9.1}}, {"charge": 1, "net_spin_μB": 0, "structure_in_HSE06": "One Sb lies on a 4-fold site of Si, with 5 Si at 2.57 to 3.22 Å. One Si lies between the sites, with 6 Si at 2.39 to 2.40 Å. Those two atoms are 3.22 Å apart.", "relaxation_energy_eV": {"HSE06": 0.17, "DD-r²SCAN": 0.16, "HISS": 0.19, "r²SCAN": 0.15}, "phonon_energy_meV": {"HSE06": 17, "DD-r²SCAN": 18, "HISS": 19, "r²SCAN": 18}, "Huang_Rhys_factor": {"HSE06": 10.0, "DD-r²SCAN": 9.0, "HISS": 10.0, "r²SCAN": 8.4}}], "electron_capture": {"reaction": "Sb_Si–Si_i(+2) + e⁻ → Sb_Si–Si_i(+1)", "centre": "attractive", "energy_released_eV": {"HSE06": 0.85, "DD-r²SCAN": 0.88, "HISS": 0.92, "r²SCAN": 0.73}, "barrier_rests_on_an_extended_curve_in": "HSE06, DD-r²SCAN, HISS and r²SCAN", "barrier_on_the_curves_eV": {"HSE06": "0.8 to 1.4, by where the extension begins", "DD-r²SCAN": "0.9 to 1.6, by where the extension begins", "HISS": "0.9 to 1.4, by where the extension begins", "r²SCAN": "0.7 to 1.4, by where the extension begins"}, "Marcus's_barrier_eV": {"HSE06": 0.56, "DD-r²SCAN": 0.7, "HISS": 0.63, "r²SCAN": 0.5}, "emitted_light_eV": {"HSE06": 0.67, "DD-r²SCAN": 0.72, "HISS": 0.74, "r²SCAN": 0.58}, "its_width_at_0_K_eV": {"HSE06": 0.12, "DD-r²SCAN": 0.12, "HISS": 0.13, "r²SCAN": 0.11}, "absorbed_light_that_frees_the_carrier_eV": {"HSE06": 1.05, "DD-r²SCAN": 1.07, "HISS": 1.15}, "no_cross_section": "The curves give none."}, "hole_capture": {"reaction": "Sb_Si–Si_i(+1) + h⁺ → Sb_Si–Si_i(+2)", "centre": "repulsive", "energy_released_eV": {"HSE06": 0.29, "DD-r²SCAN": 0.27, "HISS": 0.49, "r²SCAN": 0.04}, "barrier_rests_on_an_extended_curve_in": "HSE06, DD-r²SCAN and HISS", "barrier_on_the_curves_eV": {"HSE06": 0.01, "DD-r²SCAN": 0.01, "HISS": 0.07, "r²SCAN": 0.02}, "Marcus's_barrier_eV": {"HSE06": 0.01, "DD-r²SCAN": 0.01, "HISS": 0.1, "r²SCAN": 0.02}, "emitted_light_eV": {"HSE06": 0.09, "DD-r²SCAN": 0.08, "HISS": 0.27}, "its_width_at_0_K_eV": {"HISS": 0.16}, "absorbed_light_that_frees_the_carrier_eV": {"HSE06": 0.47, "DD-r²SCAN": 0.43, "HISS": 0.68, "r²SCAN": 0.19}, "doubts_on_the_cross_section": "The coupling along the line is very weak, as it is where symmetry forbids it, so other vibrations, or a band just past the edge, may carry the capture.", "direct_multiphonon_cross_section_at_300_K_cm²": {"HSE06": 2e-18, "DD-r²SCAN": 1.7e-18, "HISS": 2.8e-19, "r²SCAN": 2.6e-19}, "its_range_among_the_hybrids_in_decades": 0.9, "in_HSE06": {"coupling_eV_per_u½Å": 0.0009, "coupling_taken_at": "Sb_Si–Si_i(+2)", "Sommerfeld_factor_at_300_K": 0.042, "coefficient_at_300_K_cm³_per_s": 3e-11, "cross_section_cm²": {"150 K": 8.5e-19, "450 K": 2.5e-18}, "its_activation_energy_near_300_K_eV": 0.02}}, "agreement_between_methods": {"the_level_lies": {"in the gap's lower half": "HSE06, DD-r²SCAN, HISS and r²SCAN"}, "the_electron's_capture_is": {"inverted": "HSE06, DD-r²SCAN, HISS and r²SCAN"}, "the_hole's_capture_is": {"inverted": "HSE06, DD-r²SCAN and HISS", "not inverted": "r²SCAN"}, "range_of_λ_among_the_hybrids_as_percent_of_its_mean": 15}, "atoms_in_HSE06": {"orbital_that_takes_the_carrier": "By Löwdin's projections at x = 0.5 and one k-point, which can make like atoms differ, it has 31% on Si1 (mostly p), and 8% on the half of the atoms that is furthest from the defect.", "bonds_and_near_distances_that_change_most_Å_from_+2_to_+1": ["Sb1–Si1 2.993 → 3.217", "Si7–Si1 2.491 → 2.390", "Si6–Si1 2.489 → 2.389", "Si5–Si1 2.488 → 2.389", "Si9–Si2 2.363 → 2.335", "Si3–Si11 2.363 → 2.335"], "columns": "atom | place at x = 0, in Å from the defect's middle | move to x = 1, in Å | moments at x = 0 and 1, in μB", "nearest_atoms": ["Si1 | 0.86 -0.86 -0.86 | 0.19 -0.19 -0.19 | 0.23 0.00", "Sb1 | -0.86 0.86 0.86 | 0.06 -0.06 -0.06 | 0.01 0.00", "Si2 | -0.99 -1.95 -1.95 | -0.01 0.02 0.02 | 0.05 0.00", "Si3 | 1.95 0.99 -1.94 | -0.02 0.01 0.02 | 0.05 0.00", "Si4 | 1.95 -1.95 0.99 | -0.02 0.02 0.01 | 0.05 0.00", "Si5 | 0.50 -0.50 -3.30 | 0.00 0.00 -0.01 | 0.04 0.00", "Si6 | 0.50 -3.30 -0.50 | 0.00 -0.01 0.00 | 0.04 0.00", "Si7 | 3.30 -0.50 -0.50 | 0.01 0.00 0.00 | 0.04 0.00", "Si8 | -2.35 2.35 2.35 | 0.05 -0.05 -0.05 | 0.01 0.00", "Si9 | -2.40 -0.60 -0.60 | -0.02 -0.01 -0.01 | 0.03 0.00", "Si10 | 0.60 -0.60 2.40 | 0.01 -0.01 0.02 | 0.03 0.00", "Si11 | 0.60 2.40 -0.60 | 0.01 0.02 -0.01 | 0.03 0.00"]}, "curves_in_HSE06": {"columns": "x | Q in u½Å | the cell's energy in eV above its own minimum, of Sb_Si–Si_i(+2) | of Sb_Si–Si_i(+1). Brackets mark a point that the curve leaves out, as one charge's electrons are changing their state there or before it, and a dash one that wasn't obtained.", "points": ["-3.48 | -7.89 | 2.311 | –", "-2.58 | -5.84 | 1.223 | (1.783)", "-1.67 | -3.78 | 0.589 | (1.140)", "-0.81 | -1.83 | 0.142 | 0.547", "0.00 | 0.00 | 0.000 | 0.173", "0.25 | 0.57 | 0.013 | 0.098", "0.50 | 1.13 | 0.053 | 0.044", "0.75 | 1.70 | 0.118 | 0.011", "1.00 | 2.26 | 0.208 | 0.000", "1.89 | 4.28 | (0.403) | 0.142", "2.80 | 6.33 | – | 0.567", "3.70 | 8.39 | – | 1.240", "4.61 | 10.44 | – | 2.171"]}, "host_crystal": {"primitive_cell_Å": ["0.0000 2.7221 -2.7221", "-2.7221 -2.7221 0.0000", "0.0000 2.7221 2.7221"], "supercell_matrix": [[-3, -6, -3], [-3, 0, 3], [-3, 0, -3]], "nearest_image_Å": 16.3, "means_over_directions_in_HSE06": {"optical_permittivity": 11.22, "static_permittivity": 11.2}, "masses_of_one_band_and_valley_in_HSE06": {"electron": {"density_of_states": 0.32, "harmonic_mean": 0.26}, "hole": {"density_of_states": 0.57, "harmonic_mean": 0.22}}}, "notes_on_the_results": {"notes_with_values_in_HSE06_unless_they_name_another_method": ["In Sb_Si–Si_i(+1) the parts have moved apart.", "In the search for starts this pair at +2 lay above its separated parts at every Fermi level, so there it isn't bound, and would last only while they can't move.", "When the lowest Sb_Si–Si_i(+1) was given a hole, it relaxed to a state 0.31 eV above the lowest Sb_Si–Si_i(+2)."]}, "run_times": ["HSE06 relaxation and search for lower electronic states in our DFT code, 4 runs (217 atoms): 26 to 42 s each on one H100.", "HSE06 in our DFT code: both charges' relaxations, the points of both curves, and the searches for lower electronic states (217 atoms): 338 s on one H100.", "HSE06 relaxation of the perfect supercell, and band edges in the primitive cell, in our DFT code (216 atoms): 23 s on one H200.", "HSE06 electron–phonon couplings with the band edges in our DFT code (217 atoms): 204 s on one H100.", "DD-r²SCAN in our DFT code: both charges' relaxations, the points of both curves, and the searches for lower electronic states (217 atoms): 381 s on one H100.", "DD-r²SCAN relaxation of the perfect supercell, and band edges in the primitive cell, in our DFT code (216 atoms): 19 s on one H200.", "HISS in our DFT code: both charges' relaxations, the points of both curves, and the searches for lower electronic states (217 atoms): 363 s on one H100.", "HISS relaxation of the perfect supercell, and band edges in the primitive cell, in our DFT code (216 atoms): 29 s on one H100.", "r²SCAN in our DFT code: both charges' relaxations, the points of both curves, and the searches for lower electronic states (217 atoms): 2,392 s on 32 vCPUs (AMD EPYC 9755).", "r²SCAN relaxation of the perfect supercell, and band edges in the primitive cell, in our DFT code (216 atoms): 36 s on 32 vCPUs (AMD EPYC)."]}